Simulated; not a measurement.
{"formula": "MgZr2Ir9", "space_group": "P4/mmm", "property": "magnetic moments under pressure", "method": {"name": "r²SCAN, from cells of slightly less and more volume with the shape and atoms relaxed, at 0 K", "program": "dft", "known_error": "In our tests of r²SCAN on three strongly magnetic metals, the net moment's fall with pressure was within 12% of the measured one in two of them, but three times too small in YFe₂, and in 29 crystals whose d ln m/d ln V was 1 or more, another meta-GGA found no magnetic order in half, and typically differed by a factor of two in the rest."}, "notes": ["The values leave out spin–orbit coupling."], "caution": "The crystal's structure or ground state is in some doubt; see the notes after the results.", "structure": {"cell": {"a": 3.945, "c": 11.689}, "sites": [["Mg", "1a", 0, 0, 0], ["Zr", "2g", 0, 0, 0.3292], ["Ir", "1c", 0.5, 0.5, 0], ["Ir", "2e", 0, 0.5, 0.5], ["Ir", "2h", 0.5, 0.5, 0.3324], ["Ir", "4i", 0, 0.5, 0.1612]], "relaxed_in": "r²SCAN", "starting_structure": "a calculated one from the Alexandria database"}, "values": {"log_moment_slope_with_log_volume": null, "hydrostatic_bulk_modulus_GPa": 277}, "ground_state": {"method": "r²SCAN", "program": "dft", "energy_above_hull_meV_per_atom": 56, "magnetic_order": "antiferromagnetic"}, "notes_on_the_results": {"notes": ["With 2% less and more volume (steps of 0.02 in ln V), and the shape and atoms relaxed, in the same magnetic order, the pressure changes by +5.80 and −5.27 GPa, which is a bulk modulus of 277 GPa. Each 1% of volume changes a by 0.33% and c by 0.34%.", "The moments are too weak for a slope, at 0.047 μB per atom. From the squeezed cell to the stretched one, the integral of the spin density's size is 0.044, 0.047 and 0.049 μB per atom.", "The remaining notes are on the crystal's structure and ground state.", "DFT often gives a metal weak moments that the real one lacks, so this one's may not be real.", "The moments vanish in a run with spin–orbit coupling, so the magnetic order that is given may exist only without it."]}, "run_times": {"this_property": ["r²SCAN relaxation in a fixed cell, 7 runs (24 atoms, 324 k-points, spin-polarised): from 49 s (1 step) to 2.3 min (4 steps) on 16 vCPUs (Intel Xeon), summing to 11 min."]}}